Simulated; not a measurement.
{"formula": "ScV2Ga4", "space_group": "I4/mmm", "property": "phonon-limited electrical resistivity", "method": {"name": "An attempt at harmonic phonons and their coupling to the electrons by linear response in r²SCAN, without spin–orbit coupling, and then at the Boltzmann equation, whose result our own script scales to the converged plasma energy", "program": "dft", "known_error": "In our tests it gave 0.35 to 1.6 times the measured resistivities of 37 compounds, and typically 0.85 times."}, "notes": ["Spin fluctuations are left out, and if they are strong here they would add to the resistivity."], "caution": "Some of these results are doubtful; see the notes after them.", "values": {"resistivity_300K_microohm_cm": null}, "structure": {"cell": {"a": 6.468, "c": 5.24}, "sites": [["Sc", "2a", 0, 0, 0], ["V", "4d", 0, 0.5, 0.25], ["Ga", "8h", 0.301, 0.301, 0]], "relaxed_in": "r²SCAN", "starting_structure": "a calculated one from the Materials Project"}, "ground_state": {"method": "r²SCAN", "program": "dft", "energy_above_hull_meV_per_atom": 0, "magnetic_order": "antiferromagnetic"}, "notes_on_the_results": {"notes": ["No value is given. The ground state has moments, which a run in PBEsol didn't keep, and this calculation is of the crystal without them.", "The run's numbers follow all the same. They may be far off.", "The DFT code relaxed the crystal again in r²SCAN, where its volume is 2.3% smaller. Linear response gave its harmonic phonons and their coupling to the electrons, on a mesh that stands for a supercell 15 Å wide. The electrons' smearing of 0.4 eV, with which the phonons were calculated, can hide a weak charge-density wave. For the sums over the Fermi surface, the phonons and their coupling were interpolated onto a much denser mesh.", "By the Boltzmann equation, phonons give a perfect crystal 28.5 μΩ cm at 300 K, as the inverse of its mean conductivity. It is 30.3 in the plane of a and b, and 25.6 along c.", "Carriers, in r²SCAN: a plasma energy of 3.35 eV, 0.43 states per eV per atom at the Fermi level, and a root mean square speed of 0.39 × 10⁶ m/s. The plasma energy is a root mean square over directions. It is 3.31 in the plane of a and b, and 3.42 along c.", "Scattering: λ = 0.27, and λ_tr = 0.29 with each collision counted by how much it turns the current. Half of λ_tr comes from phonons under 21.3 meV. The lifetime, by Drude's formula, is 15.3 fs.", "In μΩ cm, the resistivity is 1207 λ_tr over the square of the plasma energy in eV, times 0.93 for how fully 300 K excites the phonons, and times 0.97 for the rest: the current favours the states that scatter least, and the bands change within kT of the Fermi level. With only the temperature and the phonons' excitation changed, as in Ziman's formula, it rises by 0.380% per K at 300 K, and falls to 3.50 μΩ cm at 77 K, where that formula errs high. Half of the resistivity at 77 K comes from phonons under 16.4 meV.", "The mean free path, weighted by the current, is 6.76 nm. A square wire 8 nm wide along c, the best of three directions at right angles, would have 39.3 μΩ cm, if its walls scatter every electron diffusely. Wires in other directions may differ: in our two tests on cubic metals, they gave up to 7% more in NiAl, and about twice as much in ReO₃.", "By Drude's formula, the resistivity is scaled from the plasma energy on the Fermi surface's mesh to the converged one. The mean free path isn't scaled, and its change with the mesh isn't given. With an eighth of the points on the mesh for the Fermi surface, the resistivity comes out 2% lower, and changes by up to 2% along single directions, and the wire's differs by 1%. The full mesh's density of states is within 3% of the converged one. The phonons' own mesh wasn't refined. The phonons were calculated directly at none of the wavevectors that would double the primitive cell, so an instability there could be missed.", "The remaining notes are on the crystal's structure and ground state.", "Only some starts reach its moments, and DFT often gives such a metal moments that the real one lacks, so this one's may not be real."]}, "run_times": {"this_property": ["r²SCAN single point, 2 runs (7 atoms): 5 s (96 k-points) and 8 s (864 k-points) on 4 vCPUs (AMD EPYC).", "r²SCAN relaxation (7 atoms, 7×7×7 k-mesh, 5 steps): 10 s on 4 vCPUs (AMD EPYC).", "r²SCAN DFPT electron–phonon coupling with its ground state, Boltzmann resistivity and Eliashberg equations (7 atoms, 6×6×6 k-mesh, 3×3×3 q-mesh, 16×16×16 fine k- and q-mesh): 3.5 min on 60 vCPUs (AMD EPYC).", "Together these used 3.5 vCPU-hours."]}}